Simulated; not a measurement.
{"formula": "Rb2AuAs", "space_group": "Cmcm", "property": "orbital make-up of the electronic states", "method": {"name": "r²SCAN+rVV10, with Löwdin's projections of the states", "program": "our DFT code", "known_error": "In our tests on 61 crystals, our DFT code and VASP agreed within 0.05 eV on a centre and 1 point on a share nine times in ten, but another choice of orbitals often changes a share by 10 to 60% of itself, and typically moves a centre by 0.1 eV, or by 0.3 for an early metal's d and 0.7 for a metal's p."}, "notes": ["Our DFT code projects the states on free atoms' orbitals, made orthogonal by Löwdin's method, and our own script averages over energy, so counts and shares are approximate.", "A shell's centre is the mean energy of the middle 80% of its filled states, over all its element's atoms, and its marks are the means around their 10% and 90% points. Its count includes its share of the bonds, so a formally empty shell has one too.", "Energies are from the valence-band top, and states are counted down to −12 eV, or −17 for Rb 4p, As 4s and As 4p. A shell may have gaps between its marks, so its centre is a mean and needn't be a level. Weight in a distant band can pull a mark far out, and the centre too.", "The shares of the highest filled and the lowest empty state are means over any states that are degenerate with them. Those within 0.3 eV can differ, since a flatter band nearby can outweigh that state.", "These states are calculated without spin–orbit coupling, which would split Au 5d and Rb 4p.", "The remaining notes are on the crystal's structure and ground state.", "The gap in r²SCAN+rVV10 is typically 20 to 30% too narrow, by our tests."], "caution": "Some of these results are doubtful; see the notes after them.", "values": {"filled_shells": {"Rb 4p": {"electrons_per_atom": 6.0, "centre_eV": -12.27, "lower_mark_eV": -12.6, "upper_mark_eV": -12.0}, "Au 5d": {"electrons_per_atom": 9.7, "centre_eV": -3.84, "lower_mark_eV": -4.8, "upper_mark_eV": -2.8}, "As 4s": {"electrons_per_atom": 1.8, "centre_eV": -9.98, "lower_mark_eV": -10.9, "upper_mark_eV": -6.2}, "As 4p": {"electrons_per_atom": 4.4, "centre_eV": -1.64, "lower_mark_eV": -4.6, "upper_mark_eV": -0.3}}, "shares_within_0.3_eV_of_the_valence_band_top_percent": {"As 4p": 74, "Au 5d": 13, "the rest": 14}, "shares_within_0.3_eV_of_the_conduction_band_bottom_percent": {"As 4p": 8, "As 4s": 1, "Au 5d": 1, "the rest": 90}, "shares_of_the_highest_filled_state_percent": {"As 4p": 74, "Au 5d": 13, "the rest": 12}, "shares_of_the_lowest_empty_state_percent": {"As 4p": 3, "the rest": 97}}, "structure": {"cell": {"a": 10.345, "b": 7.727, "c": 6.365}, "sites": [["Rb", "8g", 0.1708, 0.348, 0.25], ["Au", "4a", 0, 0, 0], ["As", "4c", 0, 0.7504, 0.25]], "relaxed_in": "r²SCAN+rVV10", "starting_structure": "a calculated one, made by putting other elements into a structure from the Materials Project or the Crystallography Open Database and relaxing it with the learned potential PET-OMat"}, "ground_state": {"method": "r²SCAN+rVV10", "program": "our DFT code", "energy_above_hull_meV_per_atom": 0, "magnetic_order": "none"}, "notes_on_the_results": {"notes": ["The highest energy at which Rb 4p holds most of the states is −11.87 eV, and the next band begins 1.00 eV above that.", "The rest of the states lies in shells that aren't named, such as most elements' outer s, or in no orbital, as between the atoms. At the conduction-band bottom it is so large that the named shells are a poor description. Most metals' empty p shells aren't projected on, so their neighbours' counts and shares take in part of that weight."]}, "run_times": {"this_property": ["Our DFT code, r²SCAN+rVV10 single point with density of states (8 atoms, 4×4×4 k-mesh, 9×9×9 k-mesh for the density of states): 12 s on 16 vCPUs (AMD EPYC)."]}}